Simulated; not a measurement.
{"fragment": "Al(C2H5)Cp", "formula": "AlC7H10", "abbreviations": {"Cp": "cyclopentadienyl, C5H5"}, "face": "Al₃Sc(111)", "about": "Part of a network of reactions for the thermal atomic layer deposition of Al3Sc on itself. The slab was cut from the crystal at rev-vdW-DF2's lattice (a = 4.094 Å), and is 7.3 Å thick, with its lowest 50% of atoms held and Al and Sc outermost. In rev-vdW-DF2 it had the lowest surface energy of 9 endings of 5 low-index faces that aren't polar, each in its smallest cell, at chemical potentials midway between those of the film's equilibria with its two neighbouring solids. In rev-vdW-DF2's tests of this slab with Cl, CO and an adatom, a finer k-mesh than the energies' moved an energy of adsorption by up to 0.03 eV (2.3%), a wider cell (where the site was the same) by 0.04 eV (2.8%), and more held layers by 0.11 eV (7.6%), where the percentages are of those energies' mean size.", "method": "Plane-wave PAW DFT. rev-vdW-DF2 made the structures and vibrations, from starts that learned potentials proposed, and r²SCAN+rVV10, optB88-vdW and RPBE are single points on those structures. optB88-vdW is close kin to rev-vdW-DF2, so their agreement shows little, and RPBE has no dispersion, so it binds large fragments too weakly. A star marks what is adsorbed. Each fragment is alone in its cell on a clean face, where a film that grows is crowded and rough. Energies are electronic, with no zero-point energy unless they say so. The slab is Al48Sc16, with its lowest 32 atoms held, in a cell of 1.16 nm² by 25 Å, with a dipole correction. Its k-mesh is 2×2 shifted for structures and 3×3 shifted for energies, which are extrapolated from a Gaussian smearing of 0.2 eV. Each energy had a search for lower electronic states. rev-vdW-DF2's also tested for a magnet, and the other methods have spin only where it found one. Free molecules and solids were relaxed in rev-vdW-DF2 too, in cells and meshes of their own, and each method has one cutoff for them and the slab. Atoms count as bonded within 1.22 times the sum of their covalent radii plus 0.1 Å, and hollows of different stacking aren't told apart. Wavenumbers are with the slab held still, so by the reduced mass the stretch of a bond to one of its atoms is too low, by up to about half where that atom is much the lighter.", "search": "The learned potential PET-MAD relaxed 112 starts, which were made by docking it at random sites. It then tried 96 changes to the lowest. Another learned potential relaxed 144 more starts. DFT relaxed 5 of the proposed structures.", "known_errors": ["Against 9 binding energies of H, O and small molecules on Ru, Rh and Ir, derived from measurements, the mean absolute error was 0.33 eV (29% of the mean size) in rev-vdW-DF2, 0.49 (43%) in r²SCAN+rVV10, 0.33 (29%) in optB88-vdW and 0.29 (25%) in RPBE. In rev-vdW-DF2, all of them were too strong. RPBE's error is mostly that of NH₃ and two alkanes, which it binds too weakly or not at all. In rev-vdW-DF2, 7 differences between them of over 0.2 eV (0.61 on average) were 25% off, and 100% had the right sign. So rev-vdW-DF2 missed our pass mark (0.2 eV and 25%, with differences under 50% off and 85% right in sign). Trends between faces are barely tested. No measured case had a halogen, a precursor or a large ligand, or was on Mo or a compound.", "In all 26 whole reactions that were checked against tabulated enthalpies (of metal halides, carbonyls and RuO₄), all four methods put the way from the gaseous precursor to the film too far uphill, by a mean 1.6 to 1.9 eV a molecule (47% to 57% of the mean size). Their spread doesn't show this error, and how it's shared among the steps is unknown.", "A random 75 early fragments were searched again, about three times as hard and from another seed. In rev-vdW-DF2 that found a state over 0.1 eV lower (3% of a mean formation energy) in 6 of them, by at most 0.8 eV. The larger ones among them had had about 50 to 65 starts on PET-MAD, where later ones have 112."], "first_starts_that_became_something_else_on_PET-MAD": {"Al(C2H5)* + (Cp)*": 5}, "formation_energy_eV": {"reaction": "Al(solid) + 7 CH4(g) → Al(C2H5)(Cp)* + 9 H2(g)", "rev-vdW-DF2": 6.03, "r²SCAN+rVV10": 6.92, "optB88-vdW": 5.83, "RPBE": 8.01, "range": "2.18 eV, 33% of their mean size (1.09 eV without RPBE)", "signs": "agree"}, "in_rev-vdW-DF2": {"bonded": "Al to 2 Al and 1 Sc; C to 1 Sc", "bonds_to_the_slab_Å": {"Al1–Al(s)": [2.59, 2.83], "Al1–Sc(s)": [2.83], "C15–Sc(s)": [2.76]}, "own_bonds_Å": {"Al1–C2": 2.02, "C2–C5": 1.54, "Al1–C9": 2.09, "Al1–C11": 2.52, "C9–C11": 1.47, "C11–C13": 1.39, "C13–C15": 1.43, "C9–C17": 1.45, "C15–C17": 1.4}, "bader_charge_e": -0.47, "bader_charges_e": {"Al1": 1.07, "C2": -0.69, "C5": 0.03, "C9": -0.51, "C11": -0.14, "C13": -0.05, "C15": -0.16, "C17": -0.07}, "work_function_eV": {"clean": 4.43, "with_it": 4.01}, "d_band_centre_of_the_bonded_atoms_when_clean_eV": 1.95, "largest_move_of_a_slab_atom_Å": 0.25, "wavenumbers_cm-1": "47 53 61 72 85 105 115 130 141 155 193 234 272 396 538 567 588 626 701 734 762 812 816 854 892 894 950 964 968 981 1024 1055 1097 1180 1212 1223 1297 1358 1364 1366 1392 1439 1448 1453 2757 2916 2931 2970 2979 2987 3040 3114 3125 3131", "poses_and_their_eV_above_it_on_the_structures_mesh": [["Al to 2 Al and 1 Sc; C to 1 Sc", 0.0], ["Al to 3 Al and 1 Sc; C to 1 Sc", 0.1]], "structure_Å": "Al1 0.00 0.00 2.01; C2 1.78 -0.50 2.81; H3 2.60 -0.81 2.12; H4 1.61 -1.40 3.41; C5 2.34 0.64 3.68; H6 2.52 1.55 3.09; H7 1.65 0.91 4.50; H8 3.30 0.37 4.15; C9 -1.45 0.28 3.48; H10 -0.90 0.92 4.18; C11 -1.54 -1.17 3.62; H12 -0.79 -1.81 4.08; C13 -2.76 -1.59 3.10; H14 -3.11 -2.62 3.04; C15 -3.49 -0.44 2.68; H16 -4.55 -0.43 2.36; C17 -2.72 0.70 2.91; H18 -3.03 1.73 2.78; Sc(s) 1.84 -0.57 -0.07; Al(s) -1.07 -0.69 -0.25; Al(s) 0.41 1.98 0.02; Sc(s) -3.91 -0.57 -0.05"}, "doubts": ["Some of these results are doubtful; see the notes after them."], "notes_on_the_results": {"doubts": ["In DFT 1 of its 5 starts didn't stay whole, and the lowest of those became Al(C2H5)* + (Cp)*, so this minimum may be a high and short-lived one, whose energy is no guide to how strongly the face binds it."]}, "run_times": ["a search for a fragment's poses with the learned potential PET-MAD (82 atoms): 1,201 s on 16 vCPUs (AMD EPYC).", "relaxations with a learned potential, and not DFT (82 atoms): 23 s on one shared H100.", "rev-vdW-DF2 relaxation of a slab, 6 runs (64 to 82 atoms): 17 to 373 s each on 16 vCPUs (AMD EPYC, Intel Xeon).", "rev-vdW-DF2 single point on a slab, with a search for lower electronic states, 3 runs (64 to 82 atoms): 14 to 252 s each on 16 vCPUs (AMD EPYC).", "r²SCAN+rVV10 single point on a slab, with a search for lower electronic states, 2 runs (64 to 82 atoms): 59 to 120 s each on 16 vCPUs (AMD EPYC).", "optB88-vdW single point on a slab, with a search for lower electronic states, 2 runs (64 to 82 atoms): 23 to 34 s each on 16 vCPUs (AMD EPYC).", "RPBE single point on a slab, with a search for lower electronic states, 2 runs (64 to 82 atoms): 12 to 26 s each on 16 vCPUs (AMD EPYC).", "rev-vdW-DF2 force constants of an adsorbate by finite differences in the DFT code, 3 runs (82 atoms): 362 to 520 s each on 16 vCPUs (AMD EPYC)."]}